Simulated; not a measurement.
{"formula": "CaIrIn4", "space_group": "Pmma", "property": "relaxed structure and formation energy", "method": {"name": "r²SCAN", "program": "dft", "known_error": "On alloys and other crystals with few anions or none in our tests, it missed measured formation enthalpies by 0.05 eV per atom and volumes by 1.5% on average. Its competing phases and elements may have used one too. Put on one zero, their energies agreed within 0.13 meV per atom in nine of ten, but about one magnetic run in fifty ended in another state."}, "notes": ["A learned potential took the relaxation's first steps, and DFT finished it. No distortion of lower symmetry was looked for, except any that an order of spins or orbitals brings, so the crystal may be unstable against one.", "The values with spin–orbit coupling rest on a further run, with no atom moved. All the others leave it out.", "The hull is built from a list of measured and predicted phases of these elements, in the same method. Most of those were relaxed by a learned potential and then loosely by DFT, which in a few left the potential's cell as it was.", "In our tests the cohesive energies of 22 transition metals missed by 0.4 eV per atom on average, and a compound carries its elements' errors in proportion.", "The states at the Fermi level are averaged over about 0.1 eV.", "A label such as In1 counts that element's sites, in the structure's order.", "The formation energy is relative to fcc Ca, fcc Ir and tetragonal In.", "Our list of phases has no other structure of this formula, so none was compared."], "structure": {"cell": {"a": 8.7, "b": 4.267, "c": 7.494}, "sites": [["Ca", "2e", 0.25, 0, 0.4017], ["Ir", "2e", 0.25, 0, 0.8057], ["In", "2a", 0, 0, 0], ["In", "2f", 0.25, 0.5, 0.0668], ["In", "4j", 0.0652, 0.5, 0.6854]], "relaxed_in": "r²SCAN", "before_relaxation": {"source": "a calculated one from the Materials Project", "space_group": "Pmma", "cell": {"a": 8.728, "b": 4.268, "c": 7.493}, "sites": [["Ca", "2e", 0.25, 0, 0.4016], ["Ir", "2e", 0.25, 0, 0.8061], ["In", "2a", 0, 0, 0], ["In", "2f", 0.25, 0.5, 0.0673], ["In", "4j", 0.0649, 0.5, 0.686]]}}, "values": {"formation_energy_eV_per_atom": -0.466, "energy_above_hull_meV_per_atom": 0, "cohesive_energy_eV_per_atom": 3.6, "band_gap_eV": 0.0, "states_at_fermi_level_per_eV_per_atom": 0.21, "unenhanced_sommerfeld_coefficient_mJ_per_K2_per_mol_of_atoms": 0.49, "density_g_per_cm3": 8.26, "volume_Å3_per_atom": 23.18, "magnetic_order": "none", "formation_energy_with_spin_orbit_eV_per_atom": -0.462, "band_gap_with_spin_orbit_eV": 0.0, "states_at_fermi_level_with_spin_orbit_per_eV_per_atom": 0.22, "dimensions_of_bonding": 3, "is_polar": false, "nearest_neighbours_Å": {"Ir–In": 2.62, "Ca–Ir": 3.03}, "neighbours": {"Ca": "1 Ir at 3.03 Å and 12 In at 3.29 to 3.71 Å", "Ir": "8 In (2 at 2.62, 4 at 2.82 and 2 at 2.90 Å) and 1 Ca at 3.03 Å", "In1": "2 Ir at 2.62 Å (180° apart), 8 In (4 at 3.09 and 4 at 3.23 Å) and 2 Ca at 3.71 Å", "In2": "2 Ir at 2.90 Å, 8 In (4 at 3.09, 2 at 3.28 and 2 at 3.31 Å) and 2 Ca at 3.29 Å [distorted cuboctahedron]", "In3": "2 Ir at 2.82 Å, 6 In at 3.00 to 3.31 Å and 4 Ca (2 at 3.41 and 2 at 3.53 Å)"}, "lowest_mixture_of_other_formulas": [{"formula": "Ca2Ir3In9", "space_group": "Cmcm", "share_of_atoms": 0.583, "formation_energy_eV_per_atom": -0.434, "structure_is_by_analogy": true}, {"formula": "CaIrIn5", "space_group": "P4/mmm", "share_of_atoms": 0.292, "formation_energy_eV_per_atom": -0.415, "structure_is_from": "OQMD"}, {"formula": "CaIn2", "space_group": "P6_3/mmc", "share_of_atoms": 0.125, "formation_energy_eV_per_atom": -0.594, "structure_is_from": "the Materials Project"}], "energy_above_that_mixture_meV_per_atom": -17}, "notes_on_the_results": {"notes": ["The relaxed crystal is itself among the listed phases, one from the Materials Project, and the Materials Project or the COD lists a sample in its space group.", "No moments survive from a start with parallel spins."]}, "run_times": {"relaxation_and_ground_state": ["r²SCAN single point, 3 runs (12 atoms): from 10 s (108 k-points, light settings) to 20 s (32 k-points, spin-polarised) on 4 vCPUs (AMD EPYC), summing to 44 s.", "r²SCAN single point (12 atoms, 320 k-points): 10 s on 16 vCPUs (AMD EPYC).", "r²SCAN relaxation (12 atoms, 144 k-points, 5 steps): 13 s on 16 vCPUs (AMD EPYC).", "r²SCAN single point with band energies (12 atoms, 168 k-points, bands at 170 k-points): 12 s on 16 vCPUs (AMD EPYC).", "r²SCAN single point with density of states (12 atoms, 72 k-points, 576-point k-mesh for the density of states): 11 s on 16 vCPUs (AMD EPYC).", "r²SCAN+SOC single point with density of states (12 atoms, 72 k-points, 576-point k-mesh for the density of states): 36 s on 16 vCPUs (AMD EPYC).", "Together these used 25 vCPU-minutes."]}}